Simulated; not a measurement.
{"formula": "NbNiRuZn", "space_group": "F-43m", "property": "optical response and colour of a metal", "method": {"name": "r²SCAN", "program": "dft", "known_error": "In our tests on 21 metals, its reflectance near 633 nm missed the measured one by 4 percentage points in the median, but by 19 to 28 in copper, TiN and AuAl₂, and in an earlier test by 38 in VN."}, "notes": ["The spectrum is that of independent particles, without local fields or spin–orbit coupling. The free electrons' damping isn't calculated, but taken as 0.1 eV. The transitions between bands are smeared by 0.1 eV, and their lifetimes, which would smooth peaks and dips, are left out.", "A reflectance is a flat surface's at normal incidence, and the colour is that of its mirror reflection in daylight. They and ε are means over polarisations. The film is free-standing and has that mean ε, and the sunlight is AM1.5G. The sphere is far smaller than the wavelength, and a value for a range is a mean over photon energy. The dip is the lowest clear local minimum from 390 to 750 nm, and its place is only rough.", "These are the figures of the magnetic order that is given, and can change much with that order. The plasma energy and colour can be far off if the moments are false.", "The lowest plasmon is taken as the first energy at which ε₁ rises through zero with an ε₂ under 2, or under 5 if that zero is sharp. The strongest peak of energy loss can lie far higher. Over 8 eV ε₁ often grazes zero, so the plasmon can be many eV wide, and another zero could have counted. Its energy hasn't been tested against measurement."], "caution": "The crystal's structure or ground state is in some doubt; see the notes after the results.", "structure": {"cell": {"a": 6.057}, "sites": [["Nb", "4a", 0, 0, 0], ["Ni", "4c", 0.25, 0.25, 0.25], ["Ru", "4d", 0.75, 0.75, 0.75], ["Zn", "4b", 0.5, 0.5, 0.5]], "relaxed_in": "r²SCAN", "starting_structure": "a calculated one from the Open Quantum Materials Database"}, "values": {"unscreened_plasma_energy_of_free_electrons_eV": 3.71, "lowest_plasmon_eV": 15.64, "interband_onset_eV": null, "reflectance_percent": {"450 nm": 56, "550 nm": 56, "633 nm": 56, "650 nm": 57}, "permittivity_at_633_nm": {"ε1": 8.4, "ε2": 29}, "dip_in_reflectance": {"wavelength_nm": 480, "reflectance_percent": 54}, "interband_ε2": {"0.5 eV": 57, "0.75 eV": 18, "1 eV": 17, "1.25 eV": 21, "1.5 eV": 32, "2 eV": 28, "3 eV": 24, "5 eV": 8.2}, "colour_CIELAB": {"L*": 79, "a*": 0, "b*": 0, "C*": 1}, "sunlight_absorbed_by_an_opaque_piece_percent": 44, "daylight_through_a_10_nm_film_percent": 15, "absorption_of_a_small_sphere_in_water_um2_per_um3": {"400 to 700 nm": 8.7, "700 to 1350 nm": 3.2}, "mean_interband_ε2_from_800_to_2500_nm": 24}, "ground_state": {"method": "r²SCAN", "program": "dft", "energy_above_hull_meV_per_atom": 72, "magnetic_order": "ferromagnetic"}, "notes_on_the_results": {"notes": ["The mean ε₁ first rises through zero at 0.82 eV, but with an ε₂ of 18 that is too damped to count as a plasmon. The lowest zero that is sharp, or has little loss, is the plasmon at 15.64 eV.", "Up to 8 eV, the mean ε₂ of the transitions between bands has a local peak of 34 at 1.6 eV. It is already over 1 at 0.3 eV, the lowest energy that is looked at, so no onset is given. A clear window, in which it stays under 1 just above the plasmon, is looked for only where the plasmon lies under 5 eV.", "Between 0.5 and 5 eV, a small sphere of it in water absorbs with its most prominent peak at 0.82 eV, where its cross-section for each volume is 4.7 μm² per μm³ and ε is −0.35 + 18i. By 5 eV that cross-section has risen further, to 60. The sphere's plasmon needs ε₁ near −3.5 and a small ε₂.", "The remaining notes are on the crystal's structure and ground state.", "DFT often gives a metal weak moments that the real one lacks, so this one's may not be real."]}, "run_times": {"this_property": ["r²SCAN single point with independent-particle optics (4 atoms, 16×16×16 k-mesh, 64 bands, k·p interpolation between the k-points, spin-polarised): 2.0 min on 4 vCPUs (Intel Xeon)."]}}